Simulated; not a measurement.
{"formula": "SiC", "space_group": "F-43m", "property": "point defect", "of": {"defect": "Sr on Si's site"}, "method": {"name": "HSE06 supercell at one k-point, with the atoms relaxed from where r²SCAN left them after a search in PBEsol, and corrected for its size, with r²SCAN's changes of energy in a larger supercell of 144 atoms", "program": "VASP 6.6.1, with our DFT code for the band gap and the permittivities, and pydefect 0.10.1 for the correction", "known_error": "This sort of defect wasn't checked systematically, but donors' levels deeper than 0.1 eV were 0.3 eV from measured ones on average, and anion vacancies' 0.5 eV; those tests had no larger supercell and no relaxation in the hybrid. This method failed a later check on impurities of many sorts, though it would have passed without the cases in Ge. It missed 11 of 52 measured levels, and we allowed at most a fifth. With each missed one put at a band edge, it was off by 17% of the gap on average, and a guess of mid-gap by 24%. That leaves out 54 more, which it hadn't settled or hadn't been run for. Of the 33 in hosts other than Ge it missed 2, and was off by 9%, against that guess's 24%."}, "notes": ["Each charge's spin was chosen at a k-point that splits degenerate levels, and in PBEsol unless another came close there, so a higher one may be the true one. Only the nearest neighbours are listed, so longer bonds may be left out.", "The remaining notes are on the crystal's structure and ground state.", "The gap in r²SCAN is typically 20 to 30% too narrow, by our tests."], "caution": "Some of these results are doubtful; see the notes after them.", "structure": {"cell": {"a": 4.356}, "sites": [["Si", "4a", 0, 0, 0], ["C", "4c", 0.25, 0.25, 0.25]], "relaxed_in": "r²SCAN", "starting_structure": "a measured one from the Crystallography Open Database"}, "values": {"host_band_gap_eV": 2.23, "stable_charges": [2, 1, 0, -1, -2], "transition_levels": [{"charges": "+2/+1", "above_valence_band_eV": 0.47, "below_conduction_band_eV": 1.76}, {"charges": "+1/0", "above_valence_band_eV": 1.0, "below_conduction_band_eV": 1.23}, {"charges": "0/-1", "above_valence_band_eV": 1.55, "below_conduction_band_eV": 0.68}, {"charges": "-1/-2", "above_valence_band_eV": 2.09, "below_conduction_band_eV": 0.14}], "capture_of_a_carrier": {"charge_before": 1, "captures": "electron", "zero_phonon_line_eV": 1.23, "relaxation_energy_eV": 0.38, "mean_phonon_energy_meV": 54, "huang_rhys_factor": null, "classical_barrier_to_nonradiative_capture_eV": 0.47, "emission_peak_if_radiative_eV": 0.85, "emission_width_at_300_K_eV": 0.38}}, "ground_state": {"method": "r²SCAN", "program": "our DFT code", "energy_above_hull_meV_per_atom": 0, "magnetic_order": "none"}, "notes_on_the_results": {"notes": ["Charges from +2 to −2 were calculated, in a supercell of 72 atoms whose images lie 9.7 Å apart. There, at one mean-value k-point, away from Γ, VASP relaxed 18 defect structures with PBEsol, and then, with r²SCAN, the best at each charge that the defect held. A relaxation stops, often at its first step in the second functional, once it is predicted to gain under 4 meV more in the first or 8 meV in the second, and that gain is counted. One that runs out of steps may have up to 50 meV left. The size correction (after Kumagai and Oba) uses a static permittivity of 9.8.", "VASP then relaxed the perfect cell and five of the defect's structures in HSE06, on the same lattice. The perfect cell's atoms hardly moved. The valence-band top is the perfect cell's highest level, moved by r²SCAN's step from its k-point to the true top, and the gap of 2.2 eV is HSE06's by our DFT code.", "With r²SCAN, VASP also relaxed the states that are stable or nearly so in a larger supercell, of 144 atoms whose images lie 12.7 Å apart, and corrected them likewise. That changed their energies by −0.06 eV at +2, +0.02 eV at +1, 0.00 eV at 0, +0.02 eV at −1 and −0.07 eV at −2. HSE06 wasn't run in that cell, and its energies at those charges are given the same changes.", "As the Fermi level rises through the gap, the defect's charge goes from +2 to +1, then 0, then −1, then −2. (+2/+1) lies 0.47 eV above the valence-band top and 1.76 eV below the conduction-band bottom. (+1/0) lies 1.00 eV above the valence-band top and 1.23 eV below the conduction-band bottom. (0/−1) lies 1.55 eV above the valence-band top and 0.68 eV below the conduction-band bottom. (−1/−2) lies 2.09 eV above the valence-band top and 0.14 eV below the conduction-band bottom.", "Counting from the valence-band top, the study from r²SCAN's energies, in the same gap, has (+2/+1) at 0.65 eV; (+1/0) at 1.18 eV; (0/−1) at 1.69 eV.", "At a charge of −2, it has 4 C at 2.30 Å, where Si had 4 C at 1.89 Å. At a charge of −1, with one unpaired electron and 58% of the atoms' spin on one C, it has 4 C at 2.27 to 2.33 Å, where Si had 4 C at 1.89 Å. At a charge of 0, with two unpaired electrons and 72% of the atoms' spin on two C and one Sr, it has 4 C at 2.32 Å, where Si had 4 C at 1.89 Å. At a charge of +1, with three unpaired electrons and 72% of the atoms' spin on three C and one Sr, it has 4 C at 2.33 Å, where Si had 4 C at 1.89 Å. At a charge of +2, with four unpaired electrons and 72% of the atoms' spin on four C and one Sr, it has 4 C at 2.34 Å, where Si had 4 C at 1.89 Å.", "The defect's own relaxation in HSE06 gained 0.00 eV at +2, 0.01 eV at +1, 0.04 eV at 0, 0.01 eV at −1 and 0.00 eV at −2.", "At a charge of +1 the defect can capture an electron from the conduction-band bottom, which frees 1.23 eV. The atoms then move, by 3.6 amu^½ Å in mass-weighted distance, and give 0.38 eV to phonons, so the emission peaks at 0.85 eV. Of that relaxation, 0.10 eV is the correction for the cell's size, mostly for the ions' polarisation beyond it. The motion and its forces are only those within the cell. By the forces that set off that motion, the phonons' mean energy is 54 meV, and so the Huang–Rhys factor is 7.1. That makes the band 0.34 eV wide at half its height in the cold, and 0.38 eV at 300 K. The two states' parabolas cross 0.47 eV up, which is the classical barrier to capture without light. Any error in HSE06's gap passes into these energies. Stiff modes rule the phonons' mean energy, and far softer ones the atoms' motion, so that Huang–Rhys factor can't be trusted. In our one test, HSE06 put the emission of C in GaN 0.6 eV too low.", "That near the conduction-band bottom, and at so high a charge, (−1/−2) may not lie in the gap at all, given the error of the correction for the cell's size.", "The functionals r²SCAN and HSE06 agree that this defect can turn positive (a donor level) or negative (an acceptor level), but not on its charges: in r²SCAN it is stable at a charge of +2, +1, 0 and −1; in HSE06 at +2, +1, 0, −1 and −2. A level counts here however deep it is, and needn't dope the crystal. Of the levels that can be compared, (+2/+1) differs most: r²SCAN and HSE06 put it 29% and 21% of the way up their gaps, and differ by 8% of the gap. These results aren't independent: the hybrid starts from r²SCAN's structures and spins and tries no other charge, and r²SCAN takes HSE06's band edges. The defect wasn't calculated in DD-RSH-CAM.", "Across a series of dopants on Si's site in this crystal, r²SCAN, HSE06 and DD-RSH-CAM mostly agree on the trend of the levels that all three give as values. Among 16 dopants, 63 pairs of those levels have the same charges and lie at least 5% of the gap apart in some functional, and all three put 58 of these pairs in the same order. That leaves out any level that one of them doesn't settle, on which they may agree less. On whether a dopant can turn positive, negative, both or neither anywhere in the gap, they agree for 14 of the 20 whose stable charges all three give."]}, "run_times": {"this_property": ["Our DFT code, r²SCAN single point (2 atoms, 432 k-points): 3 s on 4 vCPUs (AMD EPYC).", "Our DFT code, HSE06 single point with band energies (2 atoms, 432 k-points, bands at 1 k-point): 4 s on 16 vCPUs (AMD EPYC).", "Our DFT code, r²SCAN single point with band energies (2 atoms, 10×10×10 k-mesh, bands at 4 k-points): 3 s on 4 vCPUs (AMD EPYC).", "Our DFT code, r²SCAN DFPT Γ-point phonons, permittivity and Born charges with their ground state (2 atoms, 432 k-points, further k-points of its own for the field's response): 5 s on 4 vCPUs (AMD EPYC).", "pydefect, finite-size charge corrections, 26 runs: 2 to 3 s each on 4 vCPUs (Intel Xeon), summing to 53 s.", "Its runs, timed or not, include those on the perfect crystal, and the semilocal search for the defect's structures."]}}